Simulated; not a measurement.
{"material": "amorphous Sc₀.₆Si₀.₄O₁.₀₃N₀.₄₄ on GaN", "family": "amorphous insulators on GaN and silicon carbide", "design": {"channel": "GaN", "host": "Sc", "guest": "Si", "share": 0.4, "nitrogen": 0.3}, "what": "one cell of amorphous Sc₀.₆Si₀.₄O₁.₀₃N₀.₄₄", "formula": "Sc27N19O48Si18", "method": "Quenched from the melt with the learned potential PET-MAD, which also gave the vibrations, and relaxed with its cell in r²SCAN (our DFT code). The gap with vibrations is from one snapshot, so its difference from the gap at rest is noisy. A gap is at Γ. It passes over one filled level for every 20 anions, and up to as many empty ones that are spread over fewer than ten atoms. The optical permittivity is from r²SCAN in VASP.", "check_against_measurements": {"summary": "Barriers for holes were compared with 18 photoemission values from three groups, mostly of simple oxides on GaN. A change of insulator within one group's values was 0.63 eV off, against 1.03 eV for predicting no change, but among the metal oxides alone it was hardly better than predicting no change. Barriers for electrons failed the same check (1.6 eV off, no better than no change), and oxynitrides, the interface's own dipole and the other properties are unchecked.", "properties": {"barrier for holes": {"bar": "missed, with an error in a change of 0.63 eV, where 0.5 was allowed and predicting no change gives 1.03", "least_change_taken_as_resolved": "0.65 eV"}}, "failed": {"barrier for electrons": "an error in a change of 1.63 eV, against a bar of 0.50 and 1.60 for predicting no change"}}, "known_limit": "Against 12 measured cases on GaN and SiC, ten of this method's conduction edges were within about 0.8 eV, as often high as low. MgO's was about 3 eV too low, and that of an oxide of Al and Ti 1.5 eV too high. So a change in the barrier for electrons between insulators was no better than predicting none.", "caveats": ["By our own rule, a cell is partly crystallised if its cations' strongest Bragg peak is over half a perfect crystal's. Glassy ones have 0.15 to 0.4 of it, and some lie between.", "The hybrid's gaps of these glasses can miss those of real films by about 2 eV either way. Silica's is 9.9 eV against a measured 8.9 (Afanas'ev and Stesmans, 2000), and MgO's barriers on GaN are 2.3 eV for holes and 0.1 for electrons, against a measured 1.2 and 2.8 (Supardan and colleagues, 2019)."], "quench_ps": 14.7, "partly_crystallised": false, "density_g_cm3": 3.202, "optical_permittivity_zz": 3.858, "gap_ev": {"r2scan": 3.49, "hse06": 4.498, "dielectric_dependent_pbe0": 5.331, "dielectric_dependent_pbe0_with_vibrations": 5.19}, "cations": {"Sc": {"anions_around": 5.778, "median_bond_angstrom": 2.169}, "Si": {"anions_around": 4.0, "median_bond_angstrom": 1.672}}, "largest_force_left_ev_angstrom": 0.054, "structure_from_learned_potential": {"lattice_angstrom": [[11.293, 0.0, 0.0], [0.0, 11.293, 0.0], [0.0, 0.0, 11.293]], "sites_fractional": [["N", 0.6289, 0.8018, 0.083], ["O", 0.586, 0.3188, 0.2311], ["Si", 0.3346, 0.3512, 0.7738], ["Sc", 0.9513, 0.6571, 0.3002], ["Sc", 0.3604, 0.0948, 0.7323], ["O", 0.5356, 0.8081, 0.342], ["N", 0.0492, 0.2623, 0.2835], ["Sc", 0.2615, 0.2019, 0.2451], ["Sc", 0.463, 0.6552, 0.2947], ["O", 0.3616, 0.6234, 0.4353], ["Sc", 0.8989, 0.5161, 0.0505], ["O", 0.4083, 0.9404, 0.0456], ["Si", 0.6806, 0.3005, 0.6], ["Sc", 0.6617, 0.8796, 0.4549], ["Sc", 0.9996, 0.1292, 0.1027], ["Sc", 0.2285, 0.2374, 0.5216], ["Si", 0.0857, 0.4994, 0.5105], ["O", 0.3711, 0.7981, 0.8608], ["Sc", 0.704, 0.2292, 0.0972], ["O", 0.2665, 0.2506, 0.6943], ["O", 0.7009, 0.4397, 0.6269], ["O", 0.7391, 0.6019, 0.9834], ["Si", 0.5782, 0.1955, 0.818], ["Sc", 0.8922, 0.7509, 0.5671], ["O", 0.9786, 0.4926, 0.2103], ["O", 0.6125, 0.0502, 0.1273], ["O", 0.4585, 0.2736, 0.7861], ["Sc", 0.8035, 0.7345, 0.8727], ["O", 0.6034, 0.5657, 0.1782], ["O", 0.0288, 0.4401, 0.9516], ["O", 0.7947, 0.1856, 0.2535], ["N", 0.5338, 0.0469, 0.8326], ["O", 0.8478, 0.8951, 0.9462], ["O", 0.3726, 0.2319, 0.0958], ["Si", 0.9064, 0.0223, 0.9062], ["Si", 0.7774, 0.0871, 0.3556], ["Sc", 0.719, 0.5502, 0.4947], ["O", 0.9542, 0.3711, 0.7014], ["N", 0.9566, 0.972, 0.1714], ["N", 0.3403, 0.3126, 0.372], ["N", 0.0408, 0.1967, 0.5448], ["Sc", 0.2471, 0.9342, 0.9227], ["O", 0.8171, 0.6698, 0.1792], ["O", 0.8338, 0.1094, 0.0069], ["N", 0.3023, 0.1118, 0.9109], ["O", 0.6499, 0.0878, 0.4186], ["Si", 0.605, 0.7639, 0.6601], ["Sc", 0.5243, 0.8586, 0.9134], ["Si", 0.104, 0.7096, 0.9174], ["O", 0.0424, 0.0441, 0.9431], ["Si", 0.9317, 0.9324, 0.3104], ["O", 0.8696, 0.0412, 0.7695], ["O", 0.3603, 0.0959, 0.531], ["N", 0.0457, 0.8761, 0.5988], ["O", 0.8762, 0.6138, 0.4542], ["Sc", 0.9933, 0.5294, 0.768], ["Sc", 0.3316, 0.6514, 0.7559], ["N", 0.9665, 0.8143, 0.3866], ["Sc", 0.1409, 0.4487, 0.2554], ["O", 0.204, 0.4201, 0.5289], ["N", 0.2049, 0.5337, 0.1025], ["Si", 0.6919, 0.6669, 0.1063], ["N", 0.2929, 0.8769, 0.4165], ["O", 0.3583, 0.7166, 0.1721], ["O", 0.3995, 0.0672, 0.3018], ["N", 0.2638, 0.3646, 0.9105], ["N", 0.6581, 0.8166, 0.7895], ["O", 0.1304, 0.7226, 0.2434], ["O", 0.363, 0.4701, 0.7], ["O", 0.0569, 0.5889, 0.6149], ["Sc", 0.1477, 0.7754, 0.437], ["Sc", 0.688, 0.0009, 0.7136], ["Sc", 0.5031, 0.2124, 0.3767], ["Si", 0.9424, 0.3079, 0.5755], ["N", 0.6953, 0.7231, 0.5467], ["O", 0.8753, 0.6626, 0.7337], ["Sc", 0.3964, 0.7806, 0.527], ["Si", 0.1718, 0.4793, 0.9615], ["O", 0.4893, 0.6782, 0.6645], ["Sc", 0.7742, 0.9454, 0.1063], ["O", 0.5592, 0.3017, 0.516], ["Sc", 0.9487, 0.0245, 0.5995], ["O", 0.5459, 0.892, 0.5957], ["O", 0.1107, 0.5724, 0.3897], ["O", 0.9751, 0.4093, 0.4739], ["Sc", 0.4691, 0.1057, 0.0096], ["Si", 0.1613, 0.8521, 0.6869], ["O", 0.1563, 0.2227, 0.0829], ["Sc", 0.504, 0.9099, 0.1896], ["O", 0.7921, 0.939, 0.5736], ["N", 0.6728, 0.1957, 0.7067], ["Si", 0.3078, 0.0209, 0.4132], ["O", 0.8093, 0.2621, 0.5302], ["O", 0.6033, 0.2364, 0.9547], ["O", 0.8177, 0.3636, 0.1052], ["O", 0.181, 0.7704, 0.0259], ["Si", 0.0445, 0.1567, 0.394], ["O", 0.9705, 0.6698, 0.9533], ["O", 0.542, 0.5061, 0.3818], ["O", 0.7699, 0.9429, 0.3027], ["Sc", 0.8854, 0.3508, 0.2762], ["Si", 0.6214, 0.4508, 0.273], ["Sc", 0.3909, 0.4558, 0.4946], ["N", 0.1737, 0.591, 0.8566], ["N", 0.2508, 0.7479, 0.6284], ["O", 0.2395, 0.9677, 0.7335], ["Si", 0.2212, 0.6843, 0.1409], ["O", 0.7498, 0.4538, 0.3344], ["N", 0.9235, 0.0602, 0.4023], ["N", 0.1819, 0.0976, 0.3805], ["O", 0.1099, 0.8219, 0.8265], ["Si", 0.267, 0.2324, 0.9906]]}, "structure_after_r2scan": {"lattice_angstrom": [[11.173, -0.094, -0.083], [-0.094, 11.253, -0.161], [-0.083, -0.161, 11.36]], "sites_fractional": [["N", 0.6299, 0.7964, 0.0788], ["O", 0.5988, 0.3223, 0.2338], ["Si", 0.3342, 0.3514, 0.7745], ["Sc", 0.9139, 0.6295, 0.3322], ["Sc", 0.3611, 0.0961, 0.7276], ["O", 0.5287, 0.8031, 0.3402], ["N", 0.0424, 0.2346, 0.2751], ["Sc", 0.2504, 0.212, 0.2428], ["Sc", 0.469, 0.6505, 0.2756], ["O", 0.3456, 0.6044, 0.3915], ["Sc", 0.9122, 0.5227, 0.0655], ["O", 0.4023, 0.9452, 0.0375], ["Si", 0.6804, 0.2992, 0.6036], ["Sc", 0.6518, 0.883, 0.4546], ["Sc", 0.0024, 0.121, 0.1135], ["Sc", 0.233, 0.2383, 0.5172], ["Si", 0.089, 0.5015, 0.52], ["O", 0.3689, 0.7902, 0.8501], ["Sc", 0.7132, 0.2313, 0.0988], ["O", 0.2632, 0.2502, 0.6917], ["O", 0.6997, 0.4376, 0.6435], ["O", 0.7434, 0.5947, 0.9817], ["Si", 0.5797, 0.198, 0.8189], ["Sc", 0.8739, 0.7599, 0.5815], ["O", 0.0006, 0.4996, 0.2273], ["O", 0.6126, 0.0512, 0.1227], ["O", 0.4597, 0.275, 0.7854], ["Sc", 0.7974, 0.7283, 0.8716], ["O", 0.6064, 0.5614, 0.1736], ["O", 0.0391, 0.4451, 0.9648], ["O", 0.7933, 0.186, 0.259], ["N", 0.5335, 0.0483, 0.8324], ["O", 0.8392, 0.8955, 0.9387], ["O", 0.3716, 0.2339, 0.0992], ["Si", 0.9107, 0.019, 0.9085], ["Si", 0.7748, 0.0849, 0.3547], ["Sc", 0.7085, 0.5449, 0.5111], ["O", 0.9474, 0.361, 0.7046], ["N", 0.9461, 0.9612, 0.1729], ["N", 0.3523, 0.3077, 0.3718], ["N", 0.0408, 0.1962, 0.5397], ["Sc", 0.2355, 0.9475, 0.9187], ["O", 0.8185, 0.6623, 0.1802], ["O", 0.8434, 0.1097, 0.0096], ["N", 0.3031, 0.1178, 0.9061], ["O", 0.649, 0.0857, 0.4214], ["Si", 0.59, 0.7613, 0.6524], ["Sc", 0.5174, 0.8563, 0.9088], ["Si", 0.104, 0.7134, 0.9171], ["O", 0.0501, 0.0275, 0.9481], ["Si", 0.9149, 0.9194, 0.3079], ["O", 0.8746, 0.0449, 0.7737], ["O", 0.3628, 0.0971, 0.5298], ["N", 0.0388, 0.8813, 0.5971], ["O", 0.872, 0.6043, 0.4981], ["Sc", 0.9883, 0.5192, 0.7809], ["Sc", 0.3191, 0.6476, 0.7428], ["N", 0.9457, 0.8008, 0.3828], ["Sc", 0.1789, 0.5339, 0.2804], ["O", 0.2086, 0.4257, 0.4951], ["N", 0.2317, 0.55, 0.1014], ["Si", 0.6947, 0.6628, 0.1014], ["N", 0.2878, 0.8771, 0.4113], ["O", 0.3769, 0.7465, 0.1586], ["O", 0.4059, 0.0599, 0.2999], ["N", 0.269, 0.3679, 0.9125], ["N", 0.6496, 0.8098, 0.7829], ["O", 0.1625, 0.7099, 0.2496], ["O", 0.3574, 0.4675, 0.6985], ["O", 0.0856, 0.554, 0.6488], ["Sc", 0.1295, 0.7902, 0.4401], ["Sc", 0.6882, 0.9997, 0.7208], ["Sc", 0.5115, 0.2109, 0.3679], ["Si", 0.9425, 0.3066, 0.5739], ["N", 0.6846, 0.7242, 0.5416], ["O", 0.8792, 0.6629, 0.7358], ["Sc", 0.3866, 0.7719, 0.508], ["Si", 0.184, 0.4862, 0.9671], ["O", 0.4774, 0.6664, 0.6415], ["Sc", 0.7662, 0.9429, 0.1017], ["O", 0.5641, 0.3074, 0.5112], ["Sc", 0.9445, 0.0313, 0.6024], ["O", 0.5304, 0.8863, 0.5908], ["O", 0.0896, 0.6051, 0.4235], ["O", 0.9789, 0.4083, 0.4753], ["Sc", 0.4707, 0.1091, 0.0101], ["Si", 0.1568, 0.8515, 0.6837], ["O", 0.1537, 0.2212, 0.0765], ["Sc", 0.4903, 0.9061, 0.1863], ["O", 0.7851, 0.9408, 0.579], ["N", 0.6706, 0.1928, 0.7048], ["Si", 0.3118, 0.0207, 0.4094], ["O", 0.8065, 0.2634, 0.528], ["O", 0.6099, 0.2401, 0.9551], ["O", 0.8307, 0.3666, 0.1142], ["O", 0.1784, 0.7847, 0.0273], ["Si", 0.0425, 0.144, 0.3923], ["O", 0.9705, 0.6717, 0.9543], ["O", 0.5529, 0.5121, 0.3803], ["O", 0.7566, 0.9392, 0.2988], ["Sc", 0.9053, 0.3509, 0.2797], ["Si", 0.6352, 0.4564, 0.2734], ["Sc", 0.3989, 0.4515, 0.4804], ["N", 0.1783, 0.595, 0.8649], ["N", 0.2408, 0.7484, 0.6142], ["O", 0.2365, 0.9678, 0.7331], ["Si", 0.2399, 0.7017, 0.1297], ["O", 0.7669, 0.4731, 0.3343], ["N", 0.9183, 0.0487, 0.4038], ["N", 0.1855, 0.0972, 0.3787], ["O", 0.1074, 0.8171, 0.8198], ["Si", 0.2676, 0.2365, 0.9906]]}, "run_times": ["r²SCAN and HSE06 on the channel's crystal in our DFT code (4 atoms): 11 s on 16 vCPUs (Intel Xeon).", "melt, quench and vibrations of the glass with PET-MAD, 6 runs (112 atoms): 1,580 to 2,376 s each on 4 vCPUs (AMD EPYC, Intel Xeon).", "r²SCAN relaxation of the glass in our DFT code, 6 runs (112 atoms): 109 to 357 s each on 16 vCPUs (AMD EPYC, Intel Xeon).", "levels of the glass in our DFT code, once with HSE06 and twice with dielectric-dependent PBE0, 6 runs (112 atoms): 243 to 431 s each on 16 vCPUs (AMD EPYC, Intel Xeon).", "melt and quench of the insulator on the channel with PET-MAD, 10 runs (300 atoms): 1,520 to 2,464 s each on 16 vCPUs (AMD EPYC).", "r²SCAN relaxation of the stack in our DFT code, 10 runs (390 atoms): 380 to 818 s each on 16 vCPUs (AMD EPYC, Intel Xeon)."]}